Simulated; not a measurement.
{"formula": "TlGdW2O8", "space_group": "C2/c", "property": "magnetic ground state among collinear orders", "method": {"name": "r²SCAN", "program": "dft", "known_error": "On compounds whose moments are Gd's in our tests, it told rightly whether a magnet has a net moment or is an antiferromagnet in 74 of 88, and gave a net moment to 14 of the 68 antiferromagnets. Its competing phases and elements may have used any of our builds. Put on one zero, their energies agreed within 0.13 meV per atom in nine of ten, but about one magnetic run in fifty ended in another state."}, "notes": ["The moments are spins alone, and a site's is that within a sphere whose radius is about 0.4 of its atom's shortest bond.", "The values with spin–orbit coupling rest on a further run, with no atom moved and the spins started along c. All the others leave it out.", "In a wide-gap oxide of Ti, V, Nb, Ta, Mo or W, the gap in r²SCAN is typically 0 to 15% below the measured edge of absorption, by our tests."], "caution": "Some of these results are doubtful; see the notes after them.", "values": {"magnetic_order": "antiferromagnetic", "kind_of_order_is_decided_in_this_method": false, "net_moment_μB_per_formula_unit": 0.0, "site_moments_μB": {"Gd": [6.87, -6.87]}, "with_spin_orbit": {"sizes_of_spin_moments_μB": {"Gd": 6.85}}, "without_it_on_the_same_k_points": {"sizes_of_spin_moments_μB": {"Gd": 6.87}}, "list_of_orders": [{"order": "the ground state's order (spins opposed in all of the Gd–Gd pairs at 4.12 Å and all at 6.11 Å)", "energy_meV_per_magnetic_atom": -0.2}, {"order": "spins opposed in all of the Gd–Gd pairs at 4.12 Å and half at 6.11 Å", "energy_meV_per_magnetic_atom": -0.2}, {"order": "spins opposed in all of the Gd–Gd pairs at 4.12 Å and none at 6.11 Å", "energy_meV_per_magnetic_atom": -0.2}, {"order": "spins opposed in half of the Gd–Gd pairs at 4.12 Å and none at 6.11 Å", "energy_meV_per_magnetic_atom": -0.1}, {"order": "parallel spins", "energy_meV_per_magnetic_atom": 0}]}, "structure": {"cell": {"a": 10.746, "b": 10.557, "c": 7.571, "beta": 130.64}, "sites": [["Tl", "4e", 0, 0.2056, 0.25], ["Gd", "4e", 0, 0.7728, 0.25], ["W", "8f", 0.1951, 0.4991, 0.733], ["O", "8f", 0.0245, 0.3936, 0.9725], ["O", "8f", 0.1295, 0.0793, 0.6909], ["O", "8f", 0.1889, 0.4283, 0.4406], ["O", "8f", 0.2286, 0.1566, 0.1303]], "relaxed_in": "r²SCAN", "starting_structure": "a calculated one from the Materials Project"}, "ground_state": {"method": "r²SCAN", "program": "dft", "energy_above_hull_meV_per_atom": 0}, "notes_on_the_results": {"notes": ["By their coarse meshes of k-points, the list's energies can be several meV off.", "The lowest orders that were compared lie within 1 meV per magnetic atom of each other, so in this method the crystal would order only below about 10 K, if at all, unless other pairs of spins couple more strongly.", "The magnetic order is undecided, since the lowest states are too close to rank with confidence. One of them has a net moment of 7.0 μB per formula unit, and the values are for another. Spins are opposed in all of the Gd–Gd pairs at 4.12 Å. The spins form alternating (110) layers, 2.9 to 3.5 Å apart.", "This is the lowest state found from nine collinear starts. The list's distances and energies, per Gd, are from rougher runs with fewer k-points, on the structure relaxed from parallel spins. With the full k-points, and relaxed only where that promised a gain, this state lies 0.2 meV per Gd below parallel spins. Relaxing this order promised next to no gain, so its structure is the one to which the parallel start relaxed. The list leaves out further states, from −0.1 up."]}}